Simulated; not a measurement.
{"step": "SiBrCl* → SiCl* + Br*", "face": "ScSi(010)", "about": "Part of a network of reactions for the thermal atomic layer deposition of ScSi on itself. The slab was cut from the crystal at rev-vdW-DF2's lattice (a = 3.975, b = 9.870, c = 3.658 Å), and is 7.6 Å thick, with its lowest 50% of atoms held and Sc and Si outermost. In rev-vdW-DF2 it had the lowest surface energy of 26 endings of 9 low-index faces that aren't polar, each in its smallest cell, at chemical potentials midway between those of the film's equilibria with its two neighbouring solids. In rev-vdW-DF2's tests of this slab with Cl, CO and an adatom, a finer k-mesh than the energies' moved an energy of adsorption by up to 0.01 eV (0.6%), a wider cell (where the site was the same) by 0.007 eV (0.3%), and more held layers by 0.02 eV (1.1%), where the percentages are of those energies' mean size. Its low work function can bring the program's warning of density in the vacuum, but 7.5 Å more vacuum moved the energies of HN(CH₃)₂, CH₃ and Br by at most 0.001 eV (0.1% of their binding).", "method": "Plane-wave PAW DFT in our DFT code. rev-vdW-DF2 made the structures and vibrations, from starts that learned potentials proposed, and r²SCAN+rVV10, optB88-vdW and RPBE are single points on those structures. optB88-vdW is close kin to rev-vdW-DF2, so their agreement shows little, and RPBE has no dispersion, so it binds large fragments too weakly. A star marks what is adsorbed. Each fragment is alone in its cell on a clean face, where a film that grows is crowded and rough. Energies are electronic, with no zero-point energy unless they say so. The slab is Sc32Si32, with its lowest 32 atoms held, in a cell of 1.16 nm² by 25 Å, with a dipole correction. Its k-mesh is 2×2 shifted for structures and 3×3 for energies, which are extrapolated from a Gaussian smearing of 0.2 eV. Each energy had a search for lower electronic states. rev-vdW-DF2's also tested for a magnet, and the other methods have spin only where it found one. Wavenumbers are with the slab held still, so by the reduced mass the stretch of a bond to one of its atoms is too low, by up to about half where that atom is much the lighter. Reactants and products are each at their lowest found, and apart, from runs that aren't among those timed here. Atoms count as bonded within 1.22 times the sum of their covalent radii plus 0.1 Å, and hollows of different stacking aren't told apart.", "search": "The learned potential PET-MAD began 18 scans and 40 guesses with the bonds half made, and refined the lowest, which it also tried at 24 other places. Another learned potential climbed from 32 copies of the lowest tops. A second search began from a low pose of SiBrCl* that DFT had relaxed. DFT tried 3 of the lowest paths, and a lower one may exist. Moves between sites and conformers are taken to be faster than the step. One calculator jumped between all these structures, which is the likely cause of any warning on its trajectory's energy.", "known_errors": ["Against 15 barriers of small molecules on Ru, Rh, Ir and NiAl, derived from measurements (three are those of functionals that match molecular beams, one of them RPBE), the mean absolute error was 0.41 eV (46% of the mean size) in rev-vdW-DF2, 0.50 (55%) in r²SCAN+rVV10, 0.35 (39%) in optB88-vdW and 0.16 (18%) in RPBE. On average rev-vdW-DF2 put the 7 from the gas 0.56 eV (77%) too low, the 5 splittings on the surface 0.29 eV (31%) too low and the 3 recombinations 0.28 eV (22%) too high. In rev-vdW-DF2, 29 differences between them of over 0.2 eV (0.87 on average) were 58% off, and 86% had the right sign. So rev-vdW-DF2 missed our pass mark (0.2 eV and 25%, with differences under 50% off and 85% right in sign). RPBE met it. Trends between faces are barely tested. No measured case had a halogen, a precursor or a large ligand, or was on Mo or a silicide.", "A random 162 steps were searched again on PET-MAD alone, about three times as hard and from another seed. In rev-vdW-DF2 its top was over 0.1 eV lower (about 14% of a typical barrier) in 24, and that much higher in 11. Only 10 of the lower ones were converged saddles that lead to the products, and those were at most 0.5 eV lower.", "As a test of the program alone, VASP made r²SCAN+rVV10 single points on the same structures for 1099 steps of smaller fragments without spin. Its barriers differed from our DFT code's by a mean 0.004 eV (0.6% of their mean size), and by at most 0.03."], "outcome": "The top is a saddle that was converged on DFT's forces, with a negative curvature along its mode. DFT relaxations from its two sides gave the structures before and after it. Those could stop at 0.05 eV/Å, so either may be a shelf and no true minimum. The saddle's mode hardly changes the reacting Si–Br distance, so it's mainly another motion, such as a turn, a slide or an approach to the slab.", "top_above_the_reactants_eV": {"rev-vdW-DF2": 0.0, "r²SCAN+rVV10": 0.0, "optB88-vdW": 0.0, "RPBE": 0.0, "range": "0.00 eV, of values near zero (0.00 eV without RPBE)"}, "reaction_energy_eV": {"rev-vdW-DF2": -1.17, "r²SCAN+rVV10": -1.35, "optB88-vdW": -1.22, "RPBE": -1.28, "range": "0.18 eV, 14% of their mean size (0.18 eV without RPBE)", "signs": "agree"}, "rates": {"about": "By transition-state theory, at kT/h over the highest in free energy of the top and the two sides, with no tunnelling, diffusion or count of equivalent paths. Where two fragments meet, a constant is per site, and is to be multiplied by both coverages. The adsorbate's atoms vibrate harmonically on a rigid slab, with imaginary modes and those under 50 cm⁻¹ raised to that, which understates the entropy of what is loosely bound.", "°C": [200, 300, 400], "forward": {"rev-vdW-DF2_zero_point_change_to_the_top_eV": 0.0, "rev-vdW-DF2_prefactor_over_the_top_at_300_°C_per_s": "1.4e+12", "log10_rate_constant_per_s": {"rev-vdW-DF2": [12.1, 12.1, 12.2], "r²SCAN+rVV10": [12.2, 12.2, 12.2], "optB88-vdW": [12.2, 12.2, 12.2], "RPBE": [12.2, 12.2, 12.2], "range": [0.1, 0.1, 0.0], "range_without_RPBE": [0.1, 0.1, 0.0]}}, "backward": {"rev-vdW-DF2_zero_point_change_to_the_top_eV": 0.0, "rev-vdW-DF2_prefactor_over_the_top_at_300_°C_per_s": "1.2e+12", "log10_rate_constant_per_s": {"rev-vdW-DF2": [-0.4, 1.8, 3.4], "r²SCAN+rVV10": [-2.3, 0.2, 2.0], "optB88-vdW": [-0.9, 1.4, 3.0], "RPBE": [-1.4, 1.0, 2.6], "range": [1.9, 1.6, 1.4], "range_without_RPBE": [1.9, 1.6, 1.4]}}}, "in_rev-vdW-DF2": {"apart": {"SiBrCl*": "Cl to 2 Sc; Si to 4 Sc and 1 Si; Br to 2 Sc", "Br*": "Br to 2 Sc", "SiCl*": "Si to 2 Sc and 1 Si; Cl to 2 Sc"}, "along_the_path": {"before": {"eV_against_the_top_on_the_structures_mesh": 0.0, "parting_Si2–Br3_Å": 2.74, "bonded": "Cl to 2 Sc; Si to 4 Sc and 1 Si; Br to 2 Sc"}, "top": {"eV_against_the_top_on_the_structures_mesh": 0.0, "parting_Si2–Br3_Å": 2.77, "bonded": "Cl to 2 Sc; Si to 4 Sc and 1 Si; Br to 2 Sc"}, "after": {"eV_against_the_top_on_the_structures_mesh": -1.22, "parting_Si2–Br3_Å": 5.4, "bonded": "Cl to 2 Sc; Si to 2 Sc and 1 Si; Br to 2 Sc"}}, "at_the_top": {"bonds_to_the_slab_Å": {"Cl1–Sc(s)": [2.62, 2.76], "Si2–Si(s)": [2.39], "Si2–Sc(s)": [3.08, 3.13, 3.16, 3.21], "Br3–Sc(s)": [2.78, 3.12]}, "own_bonds_Å": {"Cl1–Si2": 2.56, "Si2–Br3": 2.77}, "bader_charge_e": -1.48, "bader_charges_e": {"Cl1": -0.74, "Si2": -0.07, "Br3": -0.68}, "work_function_eV": {"clean": 2.93, "with_it": 3.88}, "d_band_centre_of_the_bonded_atoms_when_clean_eV": 1.38, "largest_move_of_a_slab_atom_Å": 0.21, "wavenumbers_cm-1": "12i 49 80 109 141 160 170 199 242", "structure_Å": "Cl1 0.00 0.00 2.16; Si2 1.76 -1.83 1.84; Br3 3.53 -3.89 2.39; Sc(s) -0.92 -1.69 0.18; Sc(s) 1.42 0.88 0.14; Si(s) 1.72 -1.79 -0.56; Sc(s) 4.36 -1.84 0.19; Sc(s) 1.98 -4.46 0.15"}}, "run_times": ["a search for a fragment's poses with the learned potential PET-MAD (67 atoms): 380 s on 16 vCPUs (AMD EPYC).", "a search for a step's saddles with the learned potential PET-MAD, 2 runs (67 atoms): 535 to 899 s each on 16 vCPUs (AMD EPYC, Intel Xeon).", "rev-vdW-DF2 search for a saddle and its ends in our DFT code, with the learned potential PET-MAD choosing the steps, 3 runs (67 atoms): 727 to 1,810 s each on 16 vCPUs (AMD EPYC, Intel Xeon).", "rev-vdW-DF2 relaxation of a slab in our DFT code (64 atoms): 66 s on 16 vCPUs (Intel Xeon).", "rev-vdW-DF2 single point on a slab in our DFT code, with a search for lower electronic states, 3 runs (64 to 67 atoms): 26 to 242 s each on 16 vCPUs (AMD EPYC, Intel Xeon).", "r²SCAN+rVV10 single point on a slab in our DFT code, with a search for lower electronic states, 2 runs (64 to 67 atoms): 99 to 107 s each on 16 vCPUs (AMD EPYC).", "optB88-vdW single point on a slab in our DFT code, with a search for lower electronic states, 2 runs (64 to 67 atoms): 32 to 34 s each on 16 vCPUs (AMD EPYC).", "RPBE single point on a slab in our DFT code, with a search for lower electronic states, 2 runs (64 to 67 atoms): 42 to 48 s each on 16 vCPUs (Intel Xeon).", "searches for saddles and their ends with a learned potential, and not DFT (67 atoms): 21 s on one shared H100.", "rev-vdW-DF2 force constants of an adsorbate by finite differences in our DFT code (67 atoms): 499 s on 16 vCPUs (Intel Xeon)."]}